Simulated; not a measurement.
{"material": "monolayer ZrS₃ on Co(10-10)", "family": "contacts to monolayer semiconductors", "design": {"channel": "ZrS3", "contact": "Co", "face": "(10-10)"}, "method": "r²SCAN+rVV10 with PAW at 420 eV and 0.1 eV of Gaussian smearing relaxes one sheet on a slab at least 6.5 Å thick, from a structure that the learned potential PET-MAD has chosen and relaxed. A metal's values are the mean of two thicknesses. The free sheet's band edges are HSE06's, with spin–orbit shifts from r²SCAN in VASP.", "check_against_measurements": {"summary": "Against published spectra of 18 monolayers on clean conductors (such as those of Bruix et al.), hole barriers were 0.20 eV off (root mean square, and 0.64 at worst), and the change from one channel to another 0.13 eV off, while three monolayer transistors' electron barriers (Xing et al. and Liu et al.) were 0.16 to 0.63 eV under the calculated ones. The change from one contact to another is much less sure: in those spectra it was 0.23 eV off, no better than predicting no change (0.20), and in devices, mostly of thicker flakes that were calculated as one sheet, it was 0.34 eV off against 0.42, a gain that rests on one laboratory's series, with only 5 of 14 large calculated changes measured at half their size or more. One more measured contact gave no result, as its relaxation didn't settle. A later comparison, with one spectrum each of MoSSe, WSSe, PtTe₂, phosphorene, arsenene and PbI₂ (such as that of Sakano et al.), was worse: their hole barriers were 0.38 eV off (0.73 for phosphorene), and a change of channel 0.41 eV, against 0.73 for predicting none. Beyond those, only the dichalcogenides of Mo and W, PtSe₂, InSe and GaSe were compared. The other properties, the metallic compounds and most of the other contacts weren't.", "properties": {"electron barrier": {"bar": "missed, with an error of 0.23 eV in a change of contact in spectra, against 0.20 for predicting no change, though it met the bar in devices and, over all the spectra, for a change of channel", "least_change_taken_as_resolved": "0.45 eV"}, "hole barrier": {"bar": "missed, with an error of 0.23 eV in a change of contact in spectra, against 0.20 for predicting no change, though it met the bar in devices and, over all the spectra, for a change of channel", "least_change_taken_as_resolved": "0.45 eV"}}, "failed": {"a barrier's change between two contacts, against spectra": "an error in a change of 0.23 eV, against a bar of 0.40 and 0.20 for predicting no change, though it beat that against devices"}}, "no_result": "The atoms were still rearranging after 18 steps of relaxation.", "run_times": ["starting structure from the learned potential PET-MAD, 2 runs (136 to 158 atoms): 253 to 259 s each on 16 vCPUs (AMD EPYC).", "r²SCAN+rVV10 relaxation in our DFT code, 6 runs (136 to 158 atoms): 5,476 to 6,399 s each on 60 vCPUs (Intel Xeon)."]}